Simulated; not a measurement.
{"formula": "Nb2O5", "space_group": "C2/c", "property": "a dopant's or impurity's charge states, levels and formation energy", "of": {"defect": "As on Nb's site"}, "series": ["Guests on Nb's site in Nb2O5 (C2/c)", "As on Nb's site in different crystals"], "results": {"r²SCAN": {"method": {"name": "r²SCAN supercell at one k-point, searched from several starting structures in PBEsol, corrected for its size, and set against HSE06's band edges, with the energies of the states that are stable or nearly so from a larger supercell of 168 atoms", "program": "VASP 6.6.1 for the supercells and the alignment of the band edges, and our DFT code for the host's permittivities, gap in HSE06 and competing phases, with our own scripts for the search, the relaxations and the size correction", "known_error": "As it's run here, against 16 measured levels of s and p elements on a site (12 in Si or Ge), this method was 0.09 eV off on average, or 7% of the gap (34% at worst), where guessing mid-gap is 31% off. That passed our mark. It gave no value for 2 more. The tests of the method as it's run here weren't blind: the calculation, and our rules for which values count, were refined after results on those cases had been seen, though nothing was fitted to them. Formation energies were checked only for 8 interstitial 3d metals in Si, and were 0.43 eV (16%) from measured ones on average, and mostly too low.", "formation_energies": "They are VASP's, all raised by 0.84 eV, which is our DFT code's difference from it on single points at a charge of 0, each with its own elements. That is because VASP's PAW files here are lighter. At a charge of −2 the shifted energy still lies about 0.39 eV above our DFT code's. The codes' difference can change with the guest's valence and bonds, so at another charge most of that shift may not apply."}, "values": {"host_band_gap_in_HSE06_eV": 4.06, "stable_charges": [4, 0, -2], "further_charges_may_be_stable": true, "transition_levels": [{"charges": "+4/0", "above_valence_band_eV": 1.0, "below_conduction_band_eV": 3.06}, {"charges": "0/-2", "above_valence_band_eV": 3.21, "below_conduction_band_eV": 0.86}], "formation_energy_with_fermi_level_at_valence_band_top_eV": {"+3": -1.26, "+2": -0.14, "+1": 0.6, "0": 1.6, "-1": 5.27, "-2": 8.01}, "formation_energy_with_fermi_level_in_mid_gap_eV": 1.6, "growth_for_these_energies": {"favours_the_defect": "most", "chemical_potentials_from_elements_at_0_K_eV": {"As": -2.35, "Nb": -7.36}, "in_equilibrium_with": ["solid Nb₉O₂₁(AsO₄) from the Materials Project"]}}, "bader_charges": {"method": "Bader's partition of r²SCAN's density in our DFT code, on VASP's structures and spins, in units of e. They are usually much smaller than formal charges.", "by_the_cell's_charge": {"+4": {"guest": 2.85, "atom_that_it_replaces": 2.88, "nearest_neighbours": [{"element": "O", "count": 5, "mean_charge": -1.08, "in_the_perfect_crystal": -1.18}]}, "0": {"guest": 2.9, "atom_that_it_replaces": 2.88, "nearest_neighbours": [{"element": "O", "count": 6, "mean_charge": -1.18, "in_the_perfect_crystal": -1.17}]}, "−2": {"guest": 1.97, "atom_that_it_replaces": 2.88, "nearest_neighbours": [{"element": "O", "count": 3, "mean_charge": -1.14, "in_the_perfect_crystal": -1.09}]}}}, "second_code": {"method": "Our DFT code repeated the stable states in r²SCAN as single points on VASP's structures and spins, with its own PAW files and its own energies of the elements. It then searched each for a lower electronic state, with the spin free and the atoms held. The structures, the band edges, any change in a larger supercell and any hydrogen-like estimate are taken from the first calculation, so those aren't checked.", "levels_above_valence_band": {"(+4/0)": {"VASP_eV": 1.0, "dft_eV": 1.02, "difference_as_percent_of_the_gap": 0.4}, "(0/−2)": {"VASP_eV": 3.21, "dft_eV": 3.01, "difference_as_percent_of_the_gap": -4.9}}, "formation_energy_from_the_elements_in_mid_gap": {"dft_eV": 6.62, "difference_as_percent": 14.6}, "search_by_charge": {"+4": "It found no state more than 0.05 eV lower.", "0": "It found no state more than 0.05 eV lower.", "−2": "It found no state more than 0.05 eV lower."}}}, "HSE06": {"method": {"name": "HSE06 supercell at one k-point, with the atoms relaxed from where r²SCAN left them after a search in PBEsol, and corrected for its size, with r²SCAN's changes of energy in a larger supercell of 168 atoms", "program": "Our DFT code, after the semilocal runs in VASP 6.6.1, with our own scripts for the search, the relaxations and the size correction", "known_error": "As it's run here, against 18 measured levels of s and p elements on a site (13 in Si or Ge), this method was 0.08 eV off on average, or 9% of the gap (36% at worst), and mostly too high, where guessing mid-gap is 32% off. That passed our mark. The tests of the method as it's run here weren't blind: the calculation, and our rules for which values count, were refined after results on those cases had been seen, though nothing was fitted to them."}, "values": {"host_band_gap_eV": 4.08, "stable_charges": [4, 2, 0, -2], "transition_levels": [{"charges": "+4/+2", "above_valence_band_eV": 1.02, "below_conduction_band_eV": 3.06}, {"charges": "+2/0", "above_valence_band_eV": 1.29, "below_conduction_band_eV": 2.79}, {"charges": "0/-2", "above_valence_band_eV": 2.96, "below_conduction_band_eV": 1.12}], "further_charges_may_be_stable": true}}, "DD-RSH-CAM": {"method": {"name": "DD-RSH-CAM supercell at one k-point, with the atoms relaxed from where r²SCAN left them after a search in PBEsol, and corrected for its size, with r²SCAN's changes of energy in a larger supercell of 168 atoms", "program": "Our DFT code, after the semilocal runs in VASP 6.6.1, with our own scripts for the search, the relaxations and the size correction", "known_error": "As it's run here, against 16 measured levels of s and p elements on a site (13 in Si or Ge), this method was 0.10 eV off on average, or 10% of the gap (42% at worst), and mostly too high, where guessing mid-gap is 31% off. That passed our mark. It gave no value for 2 more. The tests of the method as it's run here weren't blind: the calculation, and our rules for which values count, were refined after results on those cases had been seen, though nothing was fitted to them."}, "values": {"host_band_gap_eV": 4.82, "stable_charges": [2, 0, -2], "further_charges_may_be_stable": true, "transition_levels": [{"charges": "+2/0", "above_valence_band_eV": 2.09, "below_conduction_band_eV": 2.73}, {"charges": "0/-2", "above_valence_band_eV": 3.45, "below_conduction_band_eV": 1.37}]}}}, "formation_energy_from_the_elements_in_mid_gap": {"about": "The guest comes from its element at 0 K, and any atom that it replaces returns to its own, so no compound limits their chemical potentials. The Fermi level is in the middle of HSE06's gap, and each method has its own lowest charge there. The elements have r²SCAN's structures and magnetic orders in each method, but for weak moments and moves worth under 0.05 eV, and any change that r²SCAN found in a larger supercell is added in each. Unless it's noted otherwise, the r²SCAN and rev-vdW-DF2 values are VASP's, shifted by our DFT code's difference from it on single points in r²SCAN. The HSE06 value comes from the same code and supercells as its levels, with no dispersion forces. The rev-vdW-DF2 value comes from single points in VASP on r²SCAN's structures and spins, at each charge within 0.5 eV of the lowest in r²SCAN. HSE06's and rev-vdW-DF2's formation energies haven't been checked against measurements. HSE06's value rests on elemental Nb, and a hybrid is poorly suited to a metal with partly filled d bands. The shift of VASP's values is 0.84 eV upwards.", "r²SCAN": {"program": "VASP, shifted towards our DFT code", "charge": 0, "energy_eV": 6.62}, "HSE06": {"program": "our DFT code", "charge": 0, "energy_eV": 6.57, "by_charge_with_fermi_level_at_valence_band_top_eV": {"+4": 1.96, "+2": 4.0, "0": 6.57, "−2": 12.49}}, "rev-vdW-DF2": {"program": "VASP, shifted towards our DFT code", "charge": 0, "energy_eV": 6.34}, "agreement": {"on_the_sign": "they agree", "spread_eV": 0.28, "spread_as_percent_of_the_mean_size": 4}}, "explaining_quantities": {"about": "These are for the first supercell, and the charges that came out stable, except those whose energy is only an estimate. Each functional relaxes from the last one's structure, and stops once it's predicted to gain under 8 meV more (16 in r²SCAN, after its first step), so distances may be a few hundredths of an Å off its own minimum, or still the last one's. One k-point can split bonds that should be equal, by as much as 6% for a soft centre in a narrow gap, and so a splitting of that size doesn't show a real distortion. A guest's move off its site may be false too. Orbitals are Kohn–Sham ones at the supercell's one k-point, which misses the band edges, and count from that functional's own valence-band top with no correction for the cell's charge, so they aren't transition levels. The nearest atoms needn't all be bonded.", "host_band_edges_on_r²SCAN's_structure_with_the_mean_potentials_aligned": {"r²SCAN": {"valence_band_top_eV": 0.0, "conduction_band_bottom_eV": 3.01}, "HSE06": {"valence_band_top_eV": -0.7, "conduction_band_bottom_eV": 3.36}}, "host_static_permittivity_in_r²SCAN_principal_values": [17.1, 30.3, 58.0], "r²SCAN": {"moments_and_shares": "within VASP's atomic spheres", "nearest_atoms_of_the_replaced_atom_Å": {"O": [1.82, 1.93, 1.96, 2.06, 2.13, 2.23]}, "by_charge": {"+4": {"nearest_atoms_Å": {"O": [1.76, 1.79, 1.83, 1.91, 2.74]}, "guest_off_its_site_Å": 0.39, "largest_move_of_a_host_atom_Å": 2.35, "the_cell's_moment_μB": 0, "highest_filled_orbital": {"eV": 0.29, "percent_on_the_guest": 2}, "lowest_empty_orbital": {"eV": 3.12, "percent_on_the_guest": 1}}, "0": {"nearest_atoms_Å": {"O": [1.77, 1.82, 1.84, 1.89, 1.9, 1.95]}, "guest_off_its_site_Å": 0.18, "largest_move_of_a_host_atom_Å": 0.24, "the_cell's_moment_μB": 0, "highest_filled_orbital": {"eV": 0.02, "percent_on_the_guest": 0}, "lowest_empty_orbital": {"eV": 2.99, "percent_on_the_guest": 4}}, "-2": {"nearest_atoms_Å": {"O": [1.76, 1.85, 1.92, 2.35, 2.38, 2.51]}, "guest_off_its_site_Å": 0.21, "largest_move_of_a_host_atom_Å": 0.21, "the_cell's_moment_μB": 0, "highest_filled_orbital": {"eV": 1.42, "percent_on_the_guest": 26}, "lowest_empty_orbital": {"eV": 3.11, "percent_on_the_guest": 0}}}}, "HSE06": {"moments_and_shares": "Hirshfeld's and Voronoi's, in our DFT code", "nearest_atoms_of_the_replaced_atom_Å": {"O": [1.78, 1.91, 1.94, 2.07, 2.12]}, "by_charge": {"+4": {"nearest_atoms_Å": {"O": [1.77, 1.79, 1.84, 1.9]}, "guest_off_its_site_Å": 0.38, "largest_move_of_a_host_atom_Å": 2.41, "the_cell's_moment_μB": 0, "highest_filled_orbital": {"eV": 0.35, "percent_on_the_guest": 2}, "lowest_empty_orbital": {"eV": 4.31, "percent_on_the_guest": 2}}, "+2": {"nearest_atoms_Å": {"O": [1.67, 1.69, 1.76, 2.54]}, "guest_off_its_site_Å": 0.83, "largest_move_of_a_host_atom_Å": 1.58, "the_cell's_moment_μB": 0, "highest_filled_orbital": {"eV": 0.18, "percent_on_the_guest": 1}, "lowest_empty_orbital": {"eV": 4.25, "percent_on_the_guest": 0}}, "0": {"nearest_atoms_Å": {"O": [1.75, 1.82, 1.84, 1.91, 1.92, 1.95]}, "guest_off_its_site_Å": 0.17, "largest_move_of_a_host_atom_Å": 0.2, "the_cell's_moment_μB": 0, "highest_filled_orbital": {"eV": -0.04, "percent_on_the_guest": 0}, "lowest_empty_orbital": {"eV": 4.15, "percent_on_the_guest": 4}}, "-2": {"nearest_atoms_Å": {"O": [1.75, 1.84, 1.93, 2.49, 2.49]}, "guest_off_its_site_Å": 0.27, "largest_move_of_a_host_atom_Å": 0.32, "the_cell's_moment_μB": 0, "highest_filled_orbital": {"eV": 1.35, "percent_on_the_guest": 29}, "lowest_empty_orbital": {"eV": 4.27, "percent_on_the_guest": 0}}}}, "DD-RSH-CAM": {"moments_and_shares": "Hirshfeld's and Voronoi's, in our DFT code", "nearest_atoms_of_the_replaced_atom_Å": {"O": [1.77, 1.9, 1.94, 2.06, 2.12]}, "by_charge": {"+4": {"is_settled": false, "nearest_atoms_Å": {"O": [1.7, 1.76, 1.78, 1.82, 1.88]}, "guest_off_its_site_Å": 0.37, "largest_move_of_a_host_atom_Å": 2.43, "the_cell's_moment_μB": 0, "highest_filled_orbital": {"eV": 0.36, "percent_on_the_guest": 2}, "lowest_empty_orbital": {"eV": 5.08, "percent_on_the_guest": 1}}, "+2": {"nearest_atoms_Å": {"O": [1.65, 1.65, 1.68, 1.74, 2.53]}, "guest_off_its_site_Å": 0.85, "largest_move_of_a_host_atom_Å": 1.6, "the_cell's_moment_μB": 0, "highest_filled_orbital": {"eV": 0.09, "percent_on_the_guest": 0}, "lowest_empty_orbital": {"eV": 5.03, "percent_on_the_guest": 0}}, "0": {"nearest_atoms_Å": {"O": [1.74, 1.81, 1.83, 1.9, 1.91, 1.94]}, "guest_off_its_site_Å": 0.16, "largest_move_of_a_host_atom_Å": 0.2, "the_cell's_moment_μB": 0, "highest_filled_orbital": {"eV": -0.05, "percent_on_the_guest": 0}, "lowest_empty_orbital": {"eV": 4.94, "percent_on_the_guest": 2}}, "-2": {"nearest_atoms_Å": {"O": [1.73, 1.8, 1.87, 2.55, 2.6]}, "guest_off_its_site_Å": 0.33, "largest_move_of_a_host_atom_Å": 0.37, "the_cell's_moment_μB": 0, "highest_filled_orbital": {"eV": 1.58, "percent_on_the_guest": 34}, "lowest_empty_orbital": {"eV": 5.03, "percent_on_the_guest": 0}}}}}, "structure": {"host": {"relaxed_in": "r²SCAN", "relaxed_by": "our DFT code", "cell": {"a": 12.795, "b": 4.893, "c": 5.577, "beta": 104.55}, "sites": [["Nb", "8f", 0.1403, 0.2423, 0.2512], ["O", "4e", 0, 0.1056, 0.25], ["O", "8f", 0.1099, 0.4453, 0.9734], ["O", "8f", 0.2055, 0.07, 0.6279]], "starting_structure": "a measured one from the Crystallography Open Database"}, "defect_in_r²SCAN": {"supercell_vectors_Å": [[6.397, -7.339, 0.03], [-7.823, -2.446, 5.362], [-4.971, -7.339, -5.421]], "the_16_nearest_atoms_from_the_guest_by_charge_Å": {"+4": [["O", 0.79, -1.24, -0.87], ["O", -1.72, -0.37, 0.01], ["O", 0.11, -0.51, 1.71], ["O", 1.35, 1.16, 0.45], ["O", -0.37, 1.33, -1.31], ["O", -1.53, 0.98, -2.05], ["O", 2.67, -1.12, 1.29], ["Nb", 2.0, 0.39, 2.48], ["O", -0.87, -3.1, 0.89], ["Nb", -0.94, -2.18, 2.44], ["Nb", 2.71, -2.17, -0.2], ["O", -2.7, 1.7, -1.51], ["O", -1.23, -1.42, -3.0], ["Nb", -3.6, 0.19, -0.2], ["O", 2.22, 1.83, -2.22], ["O", 3.37, -0.66, -1.36]], "0": [["O", -0.08, 0.88, -1.53], ["O", -1.68, -0.68, -0.12], ["O", 0.84, -1.47, -0.72], ["O", -0.75, 1.44, 0.97], ["O", 1.65, 0.81, 0.5], ["O", 0.18, -0.8, 1.76], ["Nb", 2.04, 0.06, 2.57], ["O", 2.72, -1.49, 1.43], ["O", 0.91, 3.31, -0.76], ["Nb", -3.52, -0.09, -0.15], ["O", -1.21, -1.69, -2.88], ["O", -2.95, 1.5, -1.32], ["Nb", -0.8, -2.4, 2.53], ["O", 2.45, 1.57, -2.15], ["Nb", -0.83, 2.46, 2.52], ["Nb", 0.56, 2.34, -2.72]], "-2": [["O", 0.02, 0.86, -1.54], ["O", -1.65, -0.82, -0.11], ["O", -0.65, 1.46, 1.07], ["O", 1.24, -1.84, -0.77], ["O", 2.08, 0.81, 0.8], ["O", 0.46, -0.99, 2.27], ["O", -2.75, 1.42, -1.15], ["O", -0.93, -1.79, -2.71], ["Nb", -3.42, -0.15, -0.01], ["O", 1.17, 3.19, -0.62], ["Nb", 2.23, -0.09, 2.74], ["Nb", 0.81, 2.29, -2.62], ["Nb", -0.59, 2.35, 2.68], ["O", 2.66, 1.46, -1.98], ["O", 2.95, -1.63, 1.57], ["Nb", 0.85, -2.48, -2.64]]}}}, "notes": {"on all the methods": ["Charges from +4 to −2 were calculated, in a supercell of 70 atoms whose images lie 9.7 Å apart. There, at one mean-value k-point, away from Γ, VASP relaxed 125 defect structures with PBEsol, and then, with r²SCAN, the best at each charge that the defect held. A relaxation stops, often at its first step in the second functional, once it is predicted to gain under 4 meV more in the first or 8 meV in the second (16 after its first step), and that gain is counted. One that runs out of steps may have up to 50 meV left. The size correction (after Kumagai and Oba) uses a static permittivity of 17 to 58 by axis. Of the structures in PBEsol, 40 began from random distortions, at charges of +4, +3, +1, 0, −1 and −2, and 22 of these came to no usable end. Where PBEsol left other forms near the best there, the lowest few were relaxed in r²SCAN too. Last, eight in PBEsol began from the best structure of a nearby charge, which led to a lower state at a charge of +2. That stage, with its finds carried to nearby charges, lowered the first supercell's own state by 0.25 eV at +2.", "An electron that might trap itself beside it wasn't sought.", "Only the nearest neighbours are listed, so longer bonds may be left out.", "Every value leaves out spin–orbit coupling, which in r²SCAN hardly changes the host's gap.", "The host was relaxed with its symmetry kept. On a coarser k-mesh that both codes took, VASP's gap with the supercell's PAW files differs from our DFT code's in HSE06 by −0.085 eV (−2.1%), and in DD-RSH-CAM by −0.088 eV (−1.8%). The conduction-band bottom is set by our DFT code's gap, so depths below it from VASP's cells would change by as much against VASP's own.", "DD-RSH-CAM's share of exact exchange comes from the electronic permittivity in r²SCAN, and wasn't made self-consistent. Fitted to the screening in the random-phase approximation on r²SCAN's bands, its inverse range is 1.41 Å⁻¹.", "The search can still miss a lower structure. In 91 settled defects of a random sample, twelve further random starting structures at each charge that they held lowered the least energy at some Fermi level by over 0.1 eV in 11, in r²SCAN's first supercell. The median of those falls was 0.4 eV (17% of the gap), and the largest 1.9 eV. Counting unstable charges too, 27 of 424 states fell by over 0.1 eV. This record's values include no such further random structures.", "At a charge of +2, the search's last stage replaced its earlier state, for a gain of under 0.5 eV. That earlier state could still be the lower in a larger supercell or a hybrid.", "To scale any error here, 0.1 eV is 2.5% of this crystal's gap in HSE06. The tests and other runs of ours that the methods' notes cite mostly used earlier builds of the programs."], "on r²SCAN": ["Aligned by the mean electrostatic potential, HSE06's valence-band top lies 0.70 eV below r²SCAN's, and its conduction-band bottom 0.35 eV above r²SCAN's, whose gap is 3.01 eV with the supercell's settings. Unless it is said below, a deep level stays put while those edges move, so its depth changes by that edge's shift.", "With r²SCAN, VASP also relaxed the states that are stable or nearly so in a larger supercell, of 168 atoms whose images lie 12.8 Å apart, and corrected them likewise. That changed their energies by +0.70 eV at +4, +0.34 eV at +3, +0.17 eV at +2, 0.00 eV at +1, −0.01 eV at 0, +0.05 eV at −1 and +0.10 eV at −2. The results include those changes, while the structures and the relaxation that follows a capture are the first cell's. Any other charge takes the change of the nearest one that was repeated. A still larger cell might move (+4/0) by up to as much again, either way.", "The level (+4/0) takes more than one electron at once (negative U), and there the charge +3 lies 0.16 eV higher, +2 lies 0.27 eV higher and +1 lies 0.01 eV higher. The level (0/−2) takes more than one electron at once (negative U), and there the charge −1 lies 0.47 eV higher.", "At a charge of 0, it has 6 O at 1.77 to 1.95 Å, where Nb had 5 O at 1.80 to 2.13 Å. At a charge of −2, it has 3 O at 1.76 to 1.92 Å, where Nb had 5 O at 1.80 to 2.13 Å (of which 2 O are now 2.36 Å away).", "Of that relaxation, 0.22 eV is the correction for the cell's size, mostly for the ions' polarisation beyond it. The motion and its forces are only those within the cell. By the forces that set off that motion, the phonons' mean energy is 74 meV, and so the Huang–Rhys factor is 11. That makes the band 0.57 eV wide at half its height in the cold, and 0.61 eV at 300 K. The two states' parabolas cross 1.2 eV up, which is the classical barrier to capture without light. Any error in HSE06's gap passes into these energies. That isn't among the levels above, since the state at a charge of −1 misses being stable by 0.47 eV where it comes nearest. In that state, with one unpaired electron, it has 5 O at 1.77 to 2.06 Å, where Nb had 5 O at 1.80 to 2.13 Å. Stiff modes rule the phonons' mean energy, so the Huang–Rhys factor is a lower bound. The hole is taken from its band's edge, though by this method it first traps itself in this crystal, by 0.42 eV, which would lower the zero-phonon line by as much. In our tests of an earlier version of this method in GaN, emission peaks were 0.15 to 0.9 eV too low, or 4 to 26% of its gap.", "O₂ is taken as no richer than at 1000 K and 1 bar, and all else is at 0 K. With the Fermi level less than 0.61 eV above the valence-band top, or less than 0.06 eV below the conduction-band bottom, its energy is below zero, so it would form until it had pushed the Fermi level back.", "By this method, but for the move of the valence-band top to HSE06's, the last hole at a charge of +4 is bound hardly more deeply, if at all, than one that traps itself in the perfect crystal, which gains 0.42 eV with its self-interaction avoided. So it may belong or pass to the host, and that charge may not be stable. In such a compound of Nb, HSE06's gap may be too wide as well as too narrow, and the levels' depths err with it. The edges' error also passes into the formation energies of charged states, and of those with a shallow or localised carrier.", "At a charge of +4, some of the holes are in a bond between the host's own O atoms. In r²SCAN the lowest such bond that we found in the perfect crystal, calculated likewise, has its own level (+2/0) 0.82 eV above the valence-band top. To move two of the defect's holes into one far away would cost 0.63 eV at +4. The perfect crystal wasn't tried with several such bonds, which may attract each other, so a level at which a second one forms may still be the host's.", "The chemical potentials rest on energies at 0 K in r²SCAN, by our DFT code, of the elements, the host and any competing phases, each relaxed within its symmetry and searched for lower magnetic states in small cells. Those phases were picked from lists of known and predicted crystals by earlier calculations and learned potentials' estimates, so one may have been missed. Unmeasured cells that seem to be only the host with a little of the guest weren't counted.", "The formation energy depends only on the difference between the two chemical potentials, and other pairs may give the same.", "The potentials depend on a compound of which our lists have no measured structure. If it isn't really so stable, the defect would usually cost less.", "Between the charges +4 and 0 this As's Bader charge changes by only 0.05 e, so the carriers that make that difference probably lie mostly on the host's atoms.", "This As has no valence electron left to give once the defect's charge is 0, so at +4 the further holes are on the host's atoms."], "on HSE06": ["Our DFT code then relaxed the perfect cell and seven of the defect's structures in HSE06, on the same lattice. The perfect cell's atoms moved by up to 0.11 Å, which gained 1.05 eV, and the defect's structures were given the same moves beforehand. The valence-band top and the gap of 4.08 eV are HSE06's by our DFT code for the crystal's own cell, whose atoms were relaxed likewise, but on a k-mesh and with its symmetry kept. That widened the gap by 0.02 eV.", "At each structure's end our DFT code searched for a lower electronic state, with the net spin free. The atoms were held in that search, so it can miss a state that is lower only once they have moved. For the states that count it found none more than 0.03 eV lower.", "With r²SCAN, VASP also relaxed the states that are stable or nearly so in a larger supercell, of 168 atoms whose images lie 12.8 Å apart, and corrected them likewise. That changed their energies by +0.70 eV at +4, +0.34 eV at +3, +0.17 eV at +2, 0.00 eV at +1, −0.01 eV at 0, +0.05 eV at −1 and +0.10 eV at −2. HSE06 wasn't run in that cell, and its energies at those charges are given the same changes. A still larger cell might move a level by up to as much again, either way. Any other charge takes the change of the nearest one that was repeated.", "As the Fermi level rises through the gap, the defect's charge goes from +4 to +2, then 0, then −2. (+4/+2) lies 1.02 eV above the valence-band top and 3.06 eV below the conduction-band bottom. It takes more than one electron at once (negative U), and there the charge +3 lies 0.18 eV higher. (+2/0) lies 1.29 eV above the valence-band top and 2.79 eV below the conduction-band bottom. It takes more than one electron at once (negative U), and there the charge +1 lies 0.29 eV higher. (0/−2) lies 2.96 eV above the valence-band top and 1.12 eV below the conduction-band bottom. It takes more than one electron at once (negative U), and there the charge −1 lies 0.64 eV higher.", "Counting from the valence-band top, the study from r²SCAN's energies, in HSE06's gap of 4.06 eV on r²SCAN's structure, has (+4/0) at 1.01 eV; (0/−2) at 3.20 eV.", "At a charge of 0, it has 6 O at 1.75 to 1.95 Å, where Nb had 5 O at 1.76 to 2.13 Å. At a charge of −2, it has 3 O at 1.75 to 1.93 Å, where Nb had 5 O at 1.76 to 2.13 Å (of which 2 O are now 2.49 Å away), and lies 0.3 Å off the site.", "The defect's own relaxation in HSE06 gained 0.33 eV at +4, 0.12 eV at +3, 0.41 eV at +2, 0.09 eV at +1, 0.06 eV at 0, 0.18 eV at −1 and 0.19 eV at −2.", "The following capture's numbers are only for information, and aren't settled, since one of its two states isn't counted as stable. At a charge of +2 the defect can capture an electron from the conduction-band bottom, which frees 2.50 eV. Its luminescence isn't settled, since with the atoms held the charge of +1 didn't stay on the defect, so these numbers are only for information. Of that relaxation, 0.17 eV is the correction for the cell's size, mostly for the ions' polarisation beyond it. The motion and its forces are only those within the cell. Any error in HSE06's gap passes into these energies. So this capture's relaxation may include a step from one well to another, which one pair of parabolas doesn't describe, and no phonon energy, Huang–Rhys factor, barrier or width is given. This capture is at the level (+2/+1), 1.58 eV above the valence-band top and 2.50 eV below the conduction-band bottom. That isn't among the levels above, since the state at a charge of +1 misses being stable by 0.29 eV where it comes nearest. In that state, with one unpaired electron and 83% of the atoms' spin on one O, it has 6 O at 1.80 to 1.92 Å, where Nb had 5 O at 1.76 to 2.13 Å, and lies 0.3 Å off the site.", "In the study in r²SCAN, but for the move of the valence-band top to HSE06's, the last hole at a charge of +4 and +2 is bound hardly more deeply, if at all, than one that traps itself in the perfect crystal, which gains 0.42 eV with its self-interaction avoided. So it may belong or pass to the host, and those charges may not be stable. In such a compound of Nb, HSE06's gap may be too wide as well as too narrow, and the levels' depths err with it.", "The search didn't go past a charge of +4, at which two O are bonded to each other. Such a state can often take a further hole, so a higher charge may be stable.", "At a charge of +4 or +2, some of the holes are in a bond between the host's own O atoms. In HSE06 the lowest such bond that we found in the perfect crystal, calculated likewise, has its own level (+2/0) 0.92 eV above the valence-band top. To move two of the defect's holes into one far away would cost 0.20 eV at +4 and 0.74 eV at +2. The perfect crystal wasn't tried with several such bonds, which may attract each other, so a level at which a second one forms may still be the host's.", "This As has no valence electron left to give once the defect's charge is 0, so at +2 and +4 the further holes are on the host's atoms."], "on DD-RSH-CAM": ["Our DFT code then relaxed the perfect cell and seven of the defect's structures in DD-RSH-CAM, on the same lattice. The perfect cell's atoms moved by up to 0.15 Å, which gained 1.88 eV, and the defect's structures were given the same moves beforehand. The valence-band top and the gap of 4.82 eV are DD-RSH-CAM's by our DFT code for the crystal's own cell, whose atoms were relaxed likewise, but on a k-mesh and with its symmetry kept. That hardly changed the gap. DD-RSH-CAM's share of exact exchange falls from 100% at short range to 18% at long range, which is the inverse of the crystal's electronic permittivity, and is half way between at 0.3 Å. Where a band edge is made of d levels whose shell isn't full, DD-RSH-CAM's gap can be far too wide: by 1 to 3 eV in the monoxides from MnO to NiO (Liu et al., 2020, J. Phys.: Condens. Matter 32, 015502). In our tests it is 0.7 eV too wide in TiO₂, whose shell is empty, and in LiCoO₂, whose cobalt has no moment, it is 6.5 eV where HSE06 gives 4.2.", "At a charge of +4, some of the holes are in a bond between the host's own O atoms. In DD-RSH-CAM the lowest such bond that we found in the perfect crystal, calculated likewise, has its own level (+2/0) 1.52 eV above the valence-band top. The defect's state in DD-RSH-CAM lies 0.08 eV higher than it would with such holes in such bonds far away, so they are taken as the host's, and that method counts no charge from +4 up. Whether a charge more positive than +2 is stable isn't known.", "At each structure's end our DFT code searched for a lower electronic state, with the net spin free. The atoms were held in that search, so it can miss a state that is lower only once they have moved. For the states that count it found none more than 0.03 eV lower.", "With r²SCAN, VASP also relaxed the states that are stable or nearly so in a larger supercell, of 168 atoms whose images lie 12.8 Å apart, and corrected them likewise. That changed their energies by +0.70 eV at +4, +0.34 eV at +3, +0.17 eV at +2, 0.00 eV at +1, −0.01 eV at 0, +0.05 eV at −1 and +0.10 eV at −2. DD-RSH-CAM wasn't run in that cell, and its energies at those charges are given the same changes. A still larger cell might move a level by up to as much again, either way. Any other charge takes the change of the nearest one that was repeated.", "As the Fermi level rises through the gap, the defect's charge seems to go from +4 to +2, then 0, then −2. (+4/+2) isn't settled, and came out 1.48 eV above the valence-band top and 3.34 eV below the conduction-band bottom. It takes more than one electron at once (negative U), and there the charge +3 lies 0.15 eV higher. (+2/0) lies 2.09 eV above the valence-band top and 2.73 eV below the conduction-band bottom. It takes more than one electron at once (negative U), and there the charge +1 lies 0.23 eV higher. (0/−2) lies 3.45 eV above the valence-band top and 1.37 eV below the conduction-band bottom. It takes more than one electron at once (negative U), and there the charge −1 lies 0.52 eV higher.", "Counting from the valence-band top, the study from r²SCAN's energies, in HSE06's gap of 4.1 eV, has (+4/0) at 1.01 eV; (0/−2) at 3.20 eV. That puts (+4/0) 3.06 eV and (0/−2) 0.86 eV below HSE06's conduction-band bottom.", "At a charge of +2, it has 4 O at 1.65 to 1.74 Å, where Nb had 5 O at 1.75 to 2.12 Å (of which 2 O are now 2.53 to 2.79 Å away), and lies 0.8 Å off the site, and one O atom has moved 1.6 Å off its site, and two O have formed a bond of 1.41 Å. At a charge of −2, it has 3 O at 1.73 to 1.87 Å, where Nb had 5 O at 1.75 to 2.12 Å (of which 2 O are now 2.55 to 2.60 Å away), and lies 0.3 Å off the site. At a charge of +4, it has 5 O at 1.70 to 1.88 Å, where Nb had 5 O at 1.75 to 2.12 Å (of which 1 O is now 2.69 Å away), and lies 0.4 Å off the site, and one O atom has moved 2.4 Å off its site, and two O have formed a bond of 1.36 Å.", "The defect's own relaxation in DD-RSH-CAM gained 0.61 eV at +4, 0.20 eV at +3, 0.61 eV at +2, 0.12 eV at +1, 0.07 eV at 0, 0.46 eV at −1 and 0.31 eV at −2.", "The following capture's numbers are only for information, and aren't settled, since one of its two states isn't counted as stable. At a charge of +2 the defect can capture an electron from the conduction-band bottom, which frees 2.50 eV. Its luminescence isn't settled, since with the atoms held the charge of +1 didn't stay on the defect, so these numbers are only for information. Of that relaxation, 0.18 eV is the correction for the cell's size, mostly for the ions' polarisation beyond it. The motion and its forces are only those within the cell. Any error in DD-RSH-CAM's gap passes into these energies. So this capture's relaxation may include a step from one well to another, which one pair of parabolas doesn't describe, and no phonon energy, Huang–Rhys factor, barrier or width is given. This capture is at the level (+2/+1), 2.32 eV above the valence-band top and 2.50 eV below the conduction-band bottom. That isn't among the levels above, since the state at a charge of +1 misses being stable by 0.23 eV where it comes nearest. In that state, with one unpaired electron and 88% of the atoms' spin on one O, it has 6 O at 1.79 to 1.92 Å, where Nb had 5 O at 1.75 to 2.12 Å, and lies 0.3 Å off the site.", "In the study in r²SCAN, but for the move of the valence-band top to HSE06's, the last hole at a charge of +2 is bound hardly more deeply, if at all, than one that traps itself in the perfect crystal, which gains 0.42 eV with its self-interaction avoided. So it may belong or pass to the host, and that charge may not be stable.", "At a charge of +2, some of the holes are in a bond between the host's own O atoms. In DD-RSH-CAM the lowest such bond that we found in the perfect crystal, calculated likewise, has its own level (+2/0) 1.52 eV above the valence-band top. To move two of the defect's holes into one far away would cost 1.14 eV at +2.", "This As has no valence electron left to give once the defect's charge is 0, so at +2 and +4 the further holes are on the host's atoms."]}, "run_times": ["HSE06 single point, with a search for lower states, in our DFT code, 2 runs (70 atoms): 276 to 365 s each on 8 vCPUs (AMD EPYC).", "HSE06 relaxation, with a search for lower states, in our DFT code, 9 runs (70 atoms): 216 to 1,346 s each on 8 vCPUs (AMD EPYC, Intel Xeon).", "HSE06 band edges of the host in our DFT code (14 atoms): 23 s on 16 vCPUs (AMD EPYC).", "HSE06 relaxation of the host's own cell in our DFT code (14 atoms): 71 s on 8 vCPUs (AMD EPYC).", "HSE06 band edges of the host in our DFT code (14 atoms): 105 s on 8 vCPUs (Intel Xeon).", "DD-RSH-CAM single point, with a search for lower states, in our DFT code, 2 runs (70 atoms): 458 to 745 s each on 8 vCPUs (AMD EPYC).", "DD-RSH-CAM relaxation, with a search for lower states, in our DFT code, 9 runs (70 atoms): 336 to 4,743 s each on 8 vCPUs (AMD EPYC, Intel Xeon).", "DD-RSH-CAM band edges of the host in our DFT code (14 atoms): 26 s on 16 vCPUs (AMD EPYC).", "DD-RSH-CAM relaxation of the host's own cell in our DFT code (14 atoms): 243 s on 8 vCPUs (Intel Xeon).", "DD-RSH-CAM band edges of the host in our DFT code (14 atoms): 176 s on 8 vCPUs (Intel Xeon).", "HSE06 single point of a reference in our DFT code, 2 runs (1 to 2 atoms): 20 to 57 s each on 8 vCPUs (AMD EPYC).", "r²SCAN single point, with a search for lower states, in our DFT code, 4 runs (70 atoms): 54 to 102 s each on 8 vCPUs (AMD EPYC, Intel Xeon).", "r²SCAN single point of a reference in our DFT code, 2 runs (1 to 2 atoms): 5 to 6 s each on 8 vCPUs (AMD EPYC)."]}